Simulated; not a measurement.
{"formula": "Ba3Sc2O7", "space_group": "I4/mmm", "property": "orbital make-up of the electronic states", "method": {"name": "r²SCAN, with Löwdin's projections of the states", "program": "our DFT code", "known_error": "In our tests on 61 crystals, our DFT code and VASP agreed within 0.05 eV on a centre and 1 point on a share nine times in ten, but another choice of orbitals often changes a share by 10 to 60% of itself, and typically moves a centre by 0.1 eV, or by 0.3 for an early metal's d and 0.7 for a metal's p."}, "notes": ["Our DFT code projects the states on free atoms' orbitals, made orthogonal by Löwdin's method, and our own script averages over energy, so counts and shares are approximate.", "A shell's centre is the mean energy of the middle 80% of its filled states, over all its element's atoms, and its marks are the means around their 10% and 90% points. Its count includes its share of the bonds, so a formally empty shell has one too.", "What a shell has below the lowest energy that is counted, as in the 2s bands of N, O and F, is left out, so its count can be short.", "Energies are from the Fermi level, and states are counted down to −12 eV, or −17 for Ba 5p. A shell may have gaps between its marks, so its centre is a mean and needn't be a level. Weight in a distant band can pull a mark far out, and the centre too.", "Densities of states are of both spins, and are converged to about 5%, except beside narrow peaks and in dips. Those at the Fermi level are averaged over about 0.1 eV, so beside a steep edge they take in its tail.", "The rest of the states lies in shells that aren't named, such as most elements' outer s, or in no orbital, as between the atoms. Most metals' empty p shells aren't projected on, so their neighbours' counts and shares take in part of that weight.", "The empty d shell of Ba is projected on for the shares, and not for the counts.", "The d shells of Ba and Sc are wide enough to take in part of the neighbours' states, so their weight in the filled states and at the Fermi level can be too high.", "These states are calculated without spin–orbit coupling, which would split Ba 5p.", "The remaining notes are on the crystal's structure and ground state.", "Without a U, r²SCAN can turn an insulating oxide or halide with moments into a metal.", "r²SCAN can give a metal moments that are too large, or that the real one lacks, and can choose the wrong order."], "caution": "The crystal's structure or ground state is in some doubt; see the notes after the results.", "structure": {"cell": {"a": 4.179, "c": 21.649}, "sites": [["Ba", "2a", 0, 0, 0], ["Ba", "4e", 0, 0, 0.1832], ["Sc", "4e", 0, 0, 0.4031], ["O", "2b", 0, 0, 0.5], ["O", "4e", 0, 0, 0.3058], ["O", "8g", 0, 0.5, 0.096]], "relaxed_in": "r²SCAN", "starting_structure": "a calculated one from the Alexandria database"}, "values": {"filled_shells": {"Ba 5p": {"electrons_per_atom": 5.9, "centre_eV": -10.46, "lower_mark_eV": -10.8, "upper_mark_eV": -9.8}, "Sc 3d": {"electrons_per_atom": 1.3, "centre_eV": -2.06, "lower_mark_eV": -3.6, "upper_mark_eV": -1.1}, "O 2p": {"electrons_per_atom": 5.1, "centre_eV": -1.42, "lower_mark_eV": -2.6, "upper_mark_eV": -0.4}}, "states_at_the_fermi_level_per_eV_per_atom": 0.63, "mean_states_per_eV_per_atom_in_ranges_from_the_fermi_level": {"−1.5 to 0 eV": 1.15, "−0.3 to 0 eV": 0.74, "0 to 0.3 eV": 0.52, "0 to 1.5 eV": 0.11}, "shares_at_the_fermi_level_percent": {"O 2p": 94, "Ba 5d": 2, "Sc 3d": 1, "the rest": 3}, "states_at_the_fermi_level_per_eV_per_atom_of_its_element": {"Ba 5d": 0.06, "Sc 3d": 0.038, "O 2p": 1.02}}, "ground_state": {"method": "r²SCAN", "program": "our DFT code", "energy_above_hull_meV_per_atom": 81, "magnetic_order": "ferromagnetic", "kind_of_order_is_decided_in_this_method": false}, "notes_on_the_results": {"notes": ["Within 1.5 eV of the Fermi level the density of states, per eV and atom and averaged over about 0.1 eV, is highest (1.52) at −0.65 eV. It stays above half of that from −2.58 to −0.28 eV. Within 1.5 eV of the Fermi level it is lowest (0.000) at the upper end of that range.", "The remaining notes are on the crystal's structure and ground state.", "The magnetic order is undecided, since the lowest states are too close to rank with confidence."]}, "run_times": {"this_property": ["Our DFT code, r²SCAN single point with density of states, 2 runs (12 atoms, 9×9×9 k-mesh, 16×16×16 k-mesh for the density of states, spin-polarised): 53 to 61 s each on 16 vCPUs (AMD EPYC).", "Of these, the runs added for the analysis of the shells (methods run: r²SCAN) used 16 vCPU-minutes.", "Of these, the runs added for the analysis of the Fermi level (methods run: r²SCAN) used 14 vCPU-minutes.", "A calculation may also rest on runs that weren't added for it."]}}